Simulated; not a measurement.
{"material": "ScRh on SiGe(001)", "family": "metallic compounds on silicon and germanium", "design": {"semiconductor": "SiGe", "face": "(001)", "contact": "ScRh"}, "name": "ScRh on SiGe(001)", "semiconductor": "SiGe", "semiconductor_face": "(001)", "contact": "ScRh", "contact_structure": "relaxed from COD 2310892", "contact_space_group": "Pm-3m", "spin": "none, so any magnetic order is left out", "terminating_element": null, "segregated_element": null, "method": "Periodic cells of alternating semiconductor and contact, each with two interfaces and its own orientation of the contact, which takes the strain. The learned potential PET-MAD chose each cell's endings and arrangement. Our DFT code then relaxed all but the semiconductor's middle in r²SCAN (PAW, 480 eV). A barrier joins r²SCAN's Fermi level to the bulk's HSE06 band edges through the electrostatic potential in that middle, with spin–orbit coupling in the valence edge. It and the interface energy are means of the cell's two interfaces. The interface energy is against the bulk semiconductor and the strained contact, whose strain energy is the learned potential's, at the chemical potentials given, which are in the middle of any range that is left free, and against the pure element for any added atoms. That with no reservoir has each cell at the potentials that favour it least, of those that the two crystals allow. A relaxation has settled once its forces are under 0.12 eV/Å and the next step promises under 0.03 eV, or once they are under 0.35 eV/Å and two steps have gained under 0.03 eV.", "check_against_measurements": {"summary": "This method failed its comparison with measurements on such contacts. Against published barriers of 12 compound contacts on Si and Ge, half of them sputtered nitrides and most with one reading, it was 0.30 eV off (root mean square). The difference between two contacts was 0.36 eV off, which is worse than the 0.26 eV of predicting none, and had the right sign in only 7 of 18 pairs that differ by 0.2 eV or more. Three of the nitrides, including the worst miss, had an amorphous layer at the interface, which the calculation lacks, but it fails without them too. SiGe and interface energies are unchecked. So these values are this method's, and aren't known to be a real contact's.", "properties": {}}, "notes": ["every interface is clean and at 0 K; the search lets the outer 3 to 4 Å of each crystal mix, which for a reactive metal can take up most or all of the contact, as that may be only 11 Å thick", "the search is short and can miss the lowest arrangement, and the barriers have no image lowering or band bending", "the k-mesh is shifted to leave out the zone's centre, so states at a band's very edge aren't sampled; a negative barrier means that the Fermi level lies in the band, and its size is rough", "VASP supplied the band edges' small steps from the k-mesh to the true extrema, and the spin–orbit shift", "SiGe is an ordered crystal, which stands for the alloy with equal parts"], "caution": "Some of these results are doubtful; see the notes after them.", "electron_barrier_eV": 0.44, "hole_barrier_eV": 0.59, "hse06_band_gap_eV": 1.03, "interface_energy_J_per_m2": 0.47, "interface_energy_with_no_reservoir_J_per_m2": 0.58, "values_are": "means over the cells", "cells_without_a_result": 0, "barrier_standard_error_eV": 0.1, "barrier_standard_error_is": "from these cells' scatter", "chemical_potentials_against_the_elements_eV": {"Si": 0.01, "Ge": 0.01, "Sc": -1.09, "Rh": -1.09}, "cells": [{"contact_face": "(111)", "contact_strains_percent": [3.6, -0.3], "area_angstrom2": 92.2, "formula": "Ge48Rh40Sc39Si53", "electron_barrier_eV": 0.25, "hole_barrier_eV": 0.78, "interface_energy_J_per_m2": 0.44, "rough_electron_barriers_at_the_semiconductors_upper_and_lower_faces_from_the_field_in_its_middle_eV": [0.31, 0.2], "depth_of_the_deepest_atom_whose_bonding_differs_from_the_bulks_angstrom": 4.2, "k_mesh": [4, 2, 1], "largest_force_eV_per_angstrom": 0.054, "relaxation_settled": true, "thickest_mixed_layer_angstrom": 1.8, "contact_atoms": 79, "contact_atoms_over_3.6_angstrom_from_the_semiconductors": 45, "structure_from_the_learned_potential": {"lattice_angstrom": [[-7.841, 0.0, 0.0], [-3.921, -11.762, 0.0], [-0.532, 0.298, 37.111]], "species": ["Sc", "Sc", "Sc", "Sc", "Sc", "Rh", "Rh", "Rh", "Rh", "Rh", "Sc", "Sc", "Sc", "Sc", "Sc", "Rh", "Rh", "Rh", "Rh", "Rh", "Si", "Si", "Si", "Si", "Si", "Sc", "Sc", "Ge", "Ge", "Ge", "Ge", "Ge", "Ge", "Si", "Si", "Si", "Si", "Si", "Si", "Ge", "Ge", "Ge", "Ge", "Ge", "Ge", "Si", "Si", "Si", "Si", "Si", "Si", "Ge", "Ge", "Ge", "Ge", "Ge", "Ge", "Si", "Si", "Si", "Si", "Si", "Si", "Ge", "Ge", "Ge", "Ge", "Ge", "Ge", "Si", "Si", "Si", "Si", "Si", "Si", "Ge", "Ge", "Ge", "Ge", "Ge", "Ge", "Si", "Si", "Si", "Si", "Si", "Si", "Ge", "Ge", "Ge", "Ge", "Ge", "Ge", "Si", "Si", "Si", "Si", "Si", "Si", "Ge", "Ge", "Ge", "Ge", "Ge", "Ge", "Si", "Si", "Si", "Si", "Si", "Si", "Ge", "Ge", "Ge", "Ge", "Ge", "Ge", "Sc", "Sc", "Si", "Si", "Si", "Si", "Si", "Si", "Rh", "Rh", "Rh", "Rh", "Rh", "Sc", "Sc", "Sc", "Sc", "Sc", "Rh", "Rh", "Rh", "Rh", "Rh", "Sc", "Sc", "Sc", "Sc", "Sc", "Rh", "Rh", "Rh", "Rh", "Rh", "Sc", "Sc", "Sc", "Sc", "Sc", "Rh", "Rh", "Rh", "Rh", "Rh", "Sc", "Sc", "Sc", "Sc", "Sc", "Rh", "Rh", "Rh", "Rh", "Rh", "Sc", "Sc", "Sc", "Sc", "Sc", "Rh", "Rh", "Rh", "Rh", "Rh"], "cartesian_positions_angstrom": [[-7.223, -6.955, -15.696], [-3.278, -9.346, -15.65], [-7.251, -2.283, -15.607], [-3.337, -4.586, -15.619], [-7.213, -11.69, -15.592], [-8.536, -9.355, -14.79], [-4.636, -6.897, -14.788], [-4.564, -11.682, -14.694], [-4.662, -2.329, -14.666], [-8.568, -4.568, -14.655], [-9.764, -6.955, -13.848], [-5.832, -9.267, -13.811], [-9.732, -11.746, -13.604], [-5.99, -4.755, -13.604], [-2.092, -2.161, -13.572], [-7.187, -2.349, -12.837], [-7.334, -7.128, -12.87], [-3.26, -4.58, -12.804], [-3.229, -9.463, -12.719], [-6.97, -11.341, -12.721], [-8.41, -9.318, -12.478], [-4.283, -7.132, -12.484], [-4.748, -2.615, -12.351], [-4.564, -11.614, -12.37], [-8.643, -4.333, -12.31], [-9.913, -7.942, -10.742], [-6.064, -8.131, -10.782], [-7.864, -5.879, -10.614], [-7.761, -1.576, -10.554], [-3.943, -5.589, -10.585], [-3.888, -1.292, -10.487], [-3.849, -10.272, -10.377], [-7.819, -10.43, -10.324], [-1.924, -1.896, -9.201], [-5.912, -5.744, -9.162], [-5.837, -1.798, -9.087], [-1.983, -5.834, -9.086], [-9.772, -9.973, -8.907], [-5.819, -9.958, -8.916], [-5.879, -7.789, -7.701], [-1.965, -3.849, -7.728], [-5.89, -3.82, -7.711], [-9.799, -7.841, -7.654], [-1.934, -0.125, -7.557], [-5.884, -0.07, -7.463], [-7.83, -7.835, -6.272], [-7.848, -3.902, -6.29], [-3.928, -7.837, -6.274], [-3.925, -3.908, -6.292], [-3.891, -0.012, -6.191], [-0.013, -0.012, -6.173], [-7.841, -5.881, -4.852], [-7.841, -1.96, -4.852], [-3.921, -5.881, -4.852], [-3.921, -1.96, -4.852], [-7.841, -9.802, -4.852], [-3.921, -9.802, -4.852], [-5.881, -9.802, -3.465], [-5.881, -5.881, -3.465], [-9.802, -9.802, -3.465], [-1.96, -5.881, -3.465], [-1.96, -1.96, -3.465], [-5.881, -1.96, -3.465], [-5.881, -7.841, -2.079], [-5.881, -3.921, -2.079], [-9.802, -7.841, -2.079], [-1.96, -3.921, -2.079], [-5.881, -11.762, -2.079], [-9.802, -11.762, -2.079], [-3.921, -11.762, -0.693], [-3.921, -7.841, -0.693], [-7.841, -11.762, -0.693], [-7.841, -7.841, -0.693], [-7.841, -3.921, -0.693], [-3.921, -3.921, -0.693], [-3.921, -9.802, 0.693], [-3.921, -5.881, 0.693], [-7.841, -9.802, 0.693], [-7.841, -5.881, 0.693], [-7.841, -1.96, 0.693], [-3.921, -1.96, 0.693], [-5.881, -1.96, 2.079], [-9.802, -9.802, 2.079], [-1.96, -1.96, 2.079], [-5.881, -9.802, 2.079], [-5.881, -5.881, 2.079], [-1.96, -5.881, 2.079], [-9.802, -11.762, 3.465], [-9.802, -7.841, 3.465], [-5.881, -11.762, 3.465], [-5.881, -7.841, 3.465], [-5.881, -3.921, 3.465], [-1.96, -3.921, 3.465], [-3.921, -3.921, 4.852], [-7.841, -11.762, 4.852], [-7.841, -3.921, 4.852], [-3.921, -11.762, 4.852], [-3.921, -7.841, 4.852], [-7.841, -7.841, 4.852], [-3.824, -1.962, 6.223], [-7.84, -9.808, 6.253], [-7.764, -1.961, 6.294], [-3.953, -9.808, 6.21], [-3.92, -5.877, 6.252], [-7.88, -5.877, 6.208], [-5.96, -5.691, 7.596], [-9.876, -9.998, 7.604], [-5.722, -1.963, 7.646], [-1.91, -1.964, 7.682], [-9.764, -5.976, 7.684], [-5.837, -9.711, 7.682], [-1.943, -3.946, 9.048], [-10.167, -8.121, 9.056], [-5.866, -11.746, 9.048], [-6.252, -7.569, 9.043], [-5.704, -3.762, 9.202], [-5.709, -0.171, 9.21], [-7.904, -9.6, 9.427], [-3.992, -6.095, 9.429], [-7.696, -3.108, 10.418], [-7.702, -0.829, 10.419], [-3.694, -0.019, 10.894], [-3.688, -3.907, 10.885], [-3.992, -8.933, 10.957], [-7.921, -6.773, 10.953], [-5.217, -11.074, 11.433], [-9.13, -4.623, 11.436], [-9.424, -8.563, 11.46], [-4.936, -1.964, 11.425], [-5.51, -7.153, 11.448], [-10.18, -11.129, 12.194], [-6.248, -4.586, 12.178], [-2.297, -1.967, 12.291], [-6.737, -9.128, 12.427], [-2.814, -6.575, 12.421], [-7.544, -2.003, 12.769], [-7.684, -11.459, 13.293], [-3.76, -4.24, 13.284], [-3.953, -9.023, 13.328], [-7.873, -6.681, 13.325], [-5.133, -1.971, 14.085], [-5.054, -11.401, 14.173], [-8.973, -4.303, 14.169], [-5.236, -6.726, 14.271], [-9.158, -8.98, 14.277], [-6.499, -9.058, 15.122], [-2.58, -6.648, 15.118], [-6.416, -4.332, 15.019], [-2.471, -1.968, 15.059], [-10.338, -11.372, 15.03], [-7.722, -1.971, 15.928], [-7.744, -11.405, 16.013], [-3.867, -9.044, 16.061], [-7.789, -6.66, 16.054], [-3.826, -4.297, 16.006], [-5.127, -11.398, 16.916], [-9.081, -9.032, 16.947], [-5.164, -6.67, 16.939], [-9.054, -4.299, 16.912], [-5.152, -1.969, 16.894], [-6.454, -4.298, 17.822], [-2.518, -1.966, 17.828], [-10.366, -11.402, 17.831], [-6.46, -9.043, 17.848], [-2.545, -6.662, 17.841], [-7.765, -1.965, 18.736], [-7.756, -11.397, 18.77], [-3.841, -9.038, 18.765], [-7.774, -6.662, 18.742], [-3.846, -4.299, 18.754], [-5.15, -6.657, 19.62], [-9.078, -4.297, 19.653], [-5.152, -1.964, 19.649], [-5.134, -11.4, 19.659], [-9.065, -9.05, 19.627], [-6.485, -4.308, 20.608], [-2.555, -1.955, 20.656], [-10.357, -11.4, 20.655], [-6.439, -9.034, 20.575], [-2.541, -6.66, 20.574]]}, "structure_relaxed_in_r2scan": {"lattice_angstrom": [[-7.841, 0.0, 0.0], [-3.921, -11.762, 0.0], [-0.504, 0.257, 37.127]], "species": ["Sc", "Sc", "Sc", "Sc", "Sc", "Rh", "Rh", "Rh", "Rh", "Rh", "Sc", "Sc", "Sc", "Sc", "Sc", "Rh", "Rh", "Rh", "Rh", "Rh", "Si", "Si", "Si", "Si", "Si", "Sc", "Sc", "Ge", "Ge", "Ge", "Ge", "Ge", "Ge", "Si", "Si", "Si", "Si", "Si", "Si", "Ge", "Ge", "Ge", "Ge", "Ge", "Ge", "Si", "Si", "Si", "Si", "Si", "Si", "Ge", "Ge", "Ge", "Ge", "Ge", "Ge", "Si", "Si", "Si", "Si", "Si", "Si", "Ge", "Ge", "Ge", "Ge", "Ge", "Ge", "Si", "Si", "Si", "Si", "Si", "Si", "Ge", "Ge", "Ge", "Ge", "Ge", "Ge", "Si", "Si", "Si", "Si", "Si", "Si", "Ge", "Ge", "Ge", "Ge", "Ge", "Ge", "Si", "Si", "Si", "Si", "Si", "Si", "Ge", "Ge", "Ge", "Ge", "Ge", "Ge", "Si", "Si", "Si", "Si", "Si", "Si", "Ge", "Ge", "Ge", "Ge", "Ge", "Ge", "Sc", "Sc", "Si", "Si", "Si", "Si", "Si", "Si", "Rh", "Rh", "Rh", "Rh", "Rh", "Sc", "Sc", "Sc", "Sc", "Sc", "Rh", "Rh", "Rh", "Rh", "Rh", "Sc", "Sc", "Sc", "Sc", "Sc", "Rh", "Rh", "Rh", "Rh", "Rh", "Sc", "Sc", "Sc", "Sc", "Sc", "Rh", "Rh", "Rh", "Rh", "Rh", "Sc", "Sc", "Sc", "Sc", "Sc", "Rh", "Rh", "Rh", "Rh", "Rh", "Sc", "Sc", "Sc", "Sc", "Sc", "Rh", "Rh", "Rh", "Rh", "Rh"], "cartesian_positions_angstrom": [[-7.238, -6.932, -15.711], [-3.306, -9.311, -15.656], [-7.265, -2.26, -15.623], [-3.356, -4.572, -15.623], [-7.238, -11.668, -15.606], [-8.552, -9.323, -14.806], [-4.671, -6.887, -14.797], [-4.592, -11.644, -14.705], [-4.669, -2.315, -14.694], [-8.576, -4.562, -14.673], [-9.769, -6.945, -13.855], [-5.863, -9.26, -13.815], [-9.75, -11.735, -13.657], [-5.99, -4.732, -13.661], [-2.084, -2.146, -13.611], [-7.154, -2.366, -12.829], [-7.349, -7.128, -12.828], [-3.251, -4.553, -12.791], [-3.223, -9.491, -12.625], [-6.951, -11.342, -12.663], [-8.444, -9.333, -12.484], [-4.27, -7.173, -12.508], [-4.731, -2.599, -12.367], [-4.552, -11.629, -12.378], [-8.633, -4.327, -12.324], [-9.891, -7.957, -10.727], [-6.058, -8.129, -10.81], [-7.878, -5.846, -10.608], [-7.753, -1.569, -10.561], [-3.942, -5.604, -10.613], [-3.892, -1.348, -10.471], [-3.838, -10.321, -10.329], [-7.809, -10.448, -10.341], [-1.906, -1.912, -9.19], [-5.9, -5.744, -9.155], [-5.836, -1.812, -9.069], [-1.994, -5.836, -9.073], [-9.759, -9.985, -8.874], [-5.82, -9.968, -8.907], [-5.886, -7.8, -7.719], [-1.96, -3.859, -7.717], [-5.879, -3.834, -7.697], [-9.805, -7.836, -7.655], [-1.932, -0.133, -7.559], [-5.871, -0.082, -7.45], [-7.829, -7.84, -6.272], [-7.842, -3.904, -6.285], [-3.934, -7.841, -6.278], [-3.917, -3.91, -6.283], [-3.881, -0.014, -6.178], [-0.007, -0.009, -6.171], [-7.841, -5.881, -4.852], [-7.841, -1.96, -4.852], [-3.921, -5.881, -4.852], [-3.921, -1.96, -4.852], [-7.841, -9.802, -4.852], [-3.921, -9.802, -4.852], [-5.881, -9.802, -3.465], [-5.881, -5.881, -3.465], [-9.802, -9.802, -3.465], [-1.96, -5.881, -3.465], [-1.96, -1.96, -3.465], [-5.881, -1.96, -3.465], [-5.881, -7.841, -2.079], [-5.881, -3.921, -2.079], [-9.802, -7.841, -2.079], [-1.96, -3.921, -2.079], [-5.881, -11.762, -2.079], [-9.802, -11.762, -2.079], [-3.921, -11.762, -0.693], [-3.921, -7.841, -0.693], [-7.841, -11.762, -0.693], [-7.841, -7.841, -0.693], [-7.841, -3.921, -0.693], [-3.921, -3.921, -0.693], [-3.921, -9.802, 0.693], [-3.921, -5.881, 0.693], [-7.841, -9.802, 0.693], [-7.841, -5.881, 0.693], [-7.841, -1.96, 0.693], [-3.921, -1.96, 0.693], [-5.881, -1.96, 2.079], [-9.802, -9.802, 2.079], [-1.96, -1.96, 2.079], [-5.881, -9.802, 2.079], [-5.881, -5.881, 2.079], [-1.96, -5.881, 2.079], [-9.802, -11.762, 3.465], [-9.802, -7.841, 3.465], [-5.881, -11.762, 3.465], [-5.881, -7.841, 3.465], [-5.881, -3.921, 3.465], [-1.96, -3.921, 3.465], [-3.921, -3.921, 4.852], [-7.841, -11.762, 4.852], [-7.841, -3.921, 4.852], [-3.921, -11.762, 4.852], [-3.921, -7.841, 4.852], [-7.841, -7.841, 4.852], [-3.846, -1.96, 6.234], [-7.818, -9.802, 6.253], [-7.766, -1.96, 6.305], [-3.946, -9.804, 6.202], [-3.896, -5.882, 6.254], [-7.864, -5.879, 6.204], [-5.946, -5.684, 7.582], [-9.869, -10.008, 7.576], [-5.738, -1.96, 7.674], [-1.923, -1.96, 7.681], [-9.734, -5.983, 7.678], [-5.818, -9.705, 7.675], [-1.943, -3.946, 9.032], [-10.228, -8.165, 9.049], [-5.865, -11.738, 9.036], [-6.297, -7.53, 9.054], [-5.682, -3.775, 9.241], [-5.684, -0.146, 9.238], [-7.895, -9.591, 9.383], [-3.966, -6.093, 9.381], [-7.711, -3.107, 10.411], [-7.705, -0.829, 10.42], [-3.691, -0.0, 10.895], [-3.694, -3.932, 10.897], [-4.025, -8.905, 10.926], [-7.943, -6.785, 10.922], [-5.234, -11.04, 11.387], [-9.162, -4.652, 11.384], [-9.448, -8.557, 11.433], [-4.851, -1.965, 11.502], [-5.526, -7.129, 11.44], [-10.174, -11.116, 12.175], [-6.261, -4.571, 12.178], [-2.286, -1.966, 12.321], [-6.759, -9.127, 12.411], [-2.839, -6.562, 12.407], [-7.53, -1.972, 12.734], [-7.703, -11.472, 13.317], [-3.786, -4.222, 13.316], [-3.976, -9.014, 13.315], [-7.899, -6.675, 13.311], [-5.12, -1.964, 14.11], [-5.063, -11.381, 14.158], [-8.985, -4.305, 14.154], [-5.248, -6.719, 14.263], [-9.169, -8.972, 14.266], [-6.503, -9.05, 15.117], [-2.585, -6.64, 15.115], [-6.434, -4.322, 15.029], [-2.475, -1.965, 15.083], [-10.35, -11.364, 15.032], [-7.738, -1.962, 15.914], [-7.747, -11.395, 16.013], [-3.873, -9.04, 16.058], [-7.792, -6.656, 16.048], [-3.831, -4.298, 16.011], [-5.134, -11.387, 16.914], [-9.084, -9.03, 16.945], [-5.166, -6.668, 16.94], [-9.061, -4.303, 16.91], [-5.155, -1.966, 16.913], [-6.467, -4.298, 17.818], [-2.519, -1.966, 17.829], [-10.376, -11.404, 17.827], [-6.465, -9.044, 17.845], [-2.549, -6.666, 17.839], [-7.774, -1.965, 18.734], [-7.762, -11.401, 18.774], [-3.844, -9.042, 18.766], [-7.777, -6.672, 18.742], [-3.853, -4.313, 18.758], [-5.152, -6.672, 19.622], [-9.082, -4.308, 19.654], [-5.154, -1.973, 19.654], [-5.136, -11.405, 19.66], [-9.07, -9.051, 19.628], [-6.485, -4.318, 20.6], [-2.546, -1.975, 20.659], [-10.36, -11.406, 20.653], [-6.437, -9.05, 20.583], [-2.539, -6.671, 20.586]]}}, {"contact_face": "(100)", "contact_strains_percent": [-3.4, -3.4], "area_angstrom2": 76.9, "formula": "Ge45Rh34Sc36Si46", "electron_barrier_eV": 0.51, "hole_barrier_eV": 0.52, "interface_energy_J_per_m2": 0.31, "rough_electron_barriers_at_the_semiconductors_upper_and_lower_faces_from_the_field_in_its_middle_eV": [0.39, 0.63], "k_mesh": [4, 4, 1], "largest_force_eV_per_angstrom": 0.076, "relaxation_settled": true, "thickest_mixed_layer_angstrom": 3.0, "contact_atoms": 70, "contact_atoms_over_3.6_angstrom_from_the_semiconductors": 36, "structure_from_the_learned_potential": {"lattice_angstrom": [[3.921, 7.841, 0.0], [-7.841, 3.921, 0.0], [-0.957, 2.553, 39.806]], "species": ["Rh", "Rh", "Rh", "Rh", "Rh", "Rh", "Rh", "Rh", "Si", "Si", "Si", "Sc", "Sc", "Sc", "Sc", "Sc", "Si", "Si", "Rh", "Rh", "Ge", "Ge", "Ge", "Ge", "Ge", "Si", "Si", "Si", "Si", "Si", "Ge", "Ge", "Ge", "Ge", "Ge", "Si", "Si", "Si", "Si", "Si", "Ge", "Ge", "Ge", "Ge", "Ge", "Si", "Si", "Si", "Si", "Si", "Ge", "Ge", "Ge", "Ge", "Ge", "Si", "Si", "Si", "Si", "Si", "Ge", "Ge", "Ge", "Ge", "Ge", "Si", "Si", "Si", "Si", "Si", "Ge", "Ge", "Ge", "Ge", "Ge", "Si", "Si", "Si", "Si", "Si", "Ge", "Ge", "Ge", "Ge", "Ge", "Si", "Si", "Si", "Si", "Si", "Ge", "Ge", "Ge", "Ge", "Ge", "Si", "Si", "Si", "Si", "Si", "Sc", "Ge", "Ge", "Ge", "Ge", "Sc", "Sc", "Sc", "Sc", "Sc", "Sc", "Ge", "Si", "Rh", "Rh", "Rh", "Rh", "Rh", "Rh", "Rh", "Rh", "Sc", "Sc", "Sc", "Sc", "Sc", "Sc", "Sc", "Sc", "Rh", "Rh", "Rh", "Rh", "Rh", "Rh", "Rh", "Rh", "Sc", "Sc", "Sc", "Sc", "Sc", "Sc", "Sc", "Sc", "Rh", "Rh", "Rh", "Rh", "Rh", "Rh", "Rh", "Rh", "Sc", "Sc", "Sc", "Sc", "Sc", "Sc", "Sc", "Sc"], "cartesian_positions_angstrom": [[1.627, 4.254, -14.586], [-5.192, 5.334, -14.558], [-4.26, 2.346, -14.463], [-3.273, 9.218, -14.488], [0.612, 7.167, -14.418], [-2.263, 6.265, -14.435], [-1.292, 3.276, -14.386], [-0.327, 0.351, -14.29], [-6.124, 3.438, -13.408], [-4.137, 7.234, -13.343], [-0.405, 5.154, -13.271], [-3.355, 4.325, -12.81], [-2.182, 1.362, -12.623], [2.433, 5.808, -12.619], [1.1, 2.572, -12.538], [-1.97, 8.841, -12.096], [0.184, 7.188, -11.968], [-3.786, 11.687, -11.689], [-1.849, 6.131, -11.45], [-4.443, 7.256, -11.078], [0.246, 4.922, -10.633], [-3.902, 2.434, -10.489], [-0.206, 2.068, -10.305], [-3.958, 9.599, -10.239], [-3.857, 5.047, -10.191], [-5.896, 6.034, -9.205], [-1.872, 5.831, -9.09], [1.866, 5.84, -9.014], [-1.908, 9.844, -9.036], [-2.108, 1.972, -8.935], [-5.898, 4.027, -7.704], [-1.918, 7.828, -7.68], [1.885, 7.817, -7.623], [-5.849, 7.838, -7.601], [-1.902, 3.938, -7.578], [-0.03, 7.835, -6.218], [-3.934, 3.942, -6.268], [-3.879, 7.837, -6.258], [-0.009, 0.007, -6.28], [0.043, 3.912, -6.212], [-3.921, 1.96, -4.852], [-3.921, 5.881, -4.852], [-3.921, 9.802, -4.852], [0.0, 1.96, -4.852], [0.0, 5.881, -4.852], [1.96, 5.881, -3.465], [-1.96, 1.96, -3.465], [-1.96, 5.881, -3.465], [-1.96, 9.802, -3.465], [-5.881, 5.881, -3.465], [1.96, 7.841, -2.079], [-1.96, 3.921, -2.079], [-1.96, 7.841, -2.079], [-5.881, 3.921, -2.079], [1.96, 3.921, -2.079], [-3.921, 7.841, -0.693], [0.0, 0.0, -0.693], [0.0, 3.921, -0.693], [0.0, 7.841, -0.693], [-3.921, 3.921, -0.693], [-3.921, 9.802, 0.693], [0.0, 1.96, 0.693], [0.0, 5.881, 0.693], [-3.921, 1.96, 0.693], [-3.921, 5.881, 0.693], [-1.96, 5.881, 2.079], [-1.96, 9.802, 2.079], [-5.881, 5.881, 2.079], [1.96, 5.881, 2.079], [-1.96, 1.96, 2.079], [-1.96, 7.841, 3.465], [-5.881, 3.921, 3.465], [1.96, 3.921, 3.465], [1.96, 7.841, 3.465], [-1.96, 3.921, 3.465], [0.0, 3.921, 4.852], [0.0, 7.841, 4.852], [-3.921, 3.921, 4.852], [-3.921, 7.841, 4.852], [0.0, 0.0, 4.852], [-0.012, 5.892, 6.264], [-3.921, 1.949, 6.239], [-3.913, 5.878, 6.261], [-3.954, 9.807, 6.208], [0.034, 1.954, 6.241], [-2.01, 9.786, 7.559], [-1.93, 1.932, 7.611], [-5.867, 5.869, 7.669], [-1.963, 5.869, 7.68], [1.965, 5.94, 7.65], [-5.948, 3.844, 8.98], [-2.01, 7.888, 8.995], [-5.806, 7.888, 9.001], [-1.935, 3.848, 9.014], [2.045, 7.901, 9.12], [-3.958, 3.687, 10.307], [0.041, 3.911, 10.43], [-0.067, 7.956, 10.427], [-3.873, 7.935, 10.551], [-7.684, 3.871, 10.677], [2.149, 5.934, 11.216], [-4.261, 5.728, 11.397], [-0.708, 5.919, 11.469], [0.928, 2.048, 11.747], [-0.224, 9.807, 12.01], [-2.628, 10.764, 13.324], [1.959, 8.796, 13.52], [-4.53, 7.15, 13.544], [0.03, 4.59, 13.584], [-3.246, 4.145, 13.545], [-1.233, 7.623, 13.571], [2.57, 5.92, 13.936], [0.714, 1.892, 14.228], [-0.28, 9.792, 14.975], [-3.229, 8.823, 15.203], [-5.206, 4.872, 15.249], [-1.256, 2.899, 15.263], [0.691, 6.851, 15.281], [-2.256, 5.865, 15.276], [3.656, 7.829, 15.354], [1.658, 3.857, 15.478], [1.607, 8.829, 16.938], [2.664, 5.87, 17.035], [-2.189, 10.72, 16.906], [-1.261, 7.849, 16.917], [-0.326, 4.897, 17.01], [0.689, 1.91, 17.112], [-4.172, 6.825, 16.997], [-3.25, 3.875, 16.93], [-1.3, 2.917, 18.64], [3.627, 7.806, 18.646], [-5.175, 4.852, 18.649], [-0.296, 9.78, 18.663], [0.681, 6.854, 18.638], [1.675, 3.904, 18.665], [-3.212, 8.802, 18.639], [-2.254, 5.857, 18.639], [1.66, 8.801, 20.311], [2.652, 5.864, 20.292], [-2.243, 10.754, 20.313], [-1.269, 7.822, 20.295], [-0.297, 4.882, 20.306], [0.689, 1.933, 20.307], [-4.204, 6.835, 20.307], [-3.235, 3.893, 20.316], [-1.285, 2.918, 21.959], [3.632, 7.829, 21.949], [-5.184, 4.865, 21.976], [-0.292, 9.787, 22.018], [0.679, 6.843, 21.965], [1.667, 3.899, 21.949], [-3.219, 8.803, 21.966], [-2.256, 5.844, 21.97], [1.662, 8.846, 23.683], [2.67, 5.883, 23.53], [-2.237, 10.769, 23.701], [-1.284, 7.814, 23.582], [-0.338, 4.842, 23.643], [0.684, 1.942, 23.542], [-4.194, 6.823, 23.631], [-3.232, 3.884, 23.708]]}, "structure_relaxed_in_r2scan": {"lattice_angstrom": [[3.921, 7.841, 0.0], [-7.841, 3.921, 0.0], [-0.951, 2.529, 39.87]], "species": ["Rh", "Rh", "Rh", "Rh", "Rh", "Rh", "Rh", "Rh", "Si", "Si", "Si", "Sc", "Sc", "Sc", "Sc", "Sc", "Si", "Si", "Rh", "Rh", "Ge", "Ge", "Ge", "Ge", "Ge", "Si", "Si", "Si", "Si", "Si", "Ge", "Ge", "Ge", "Ge", "Ge", "Si", "Si", "Si", "Si", "Si", "Ge", "Ge", "Ge", "Ge", "Ge", "Si", "Si", "Si", "Si", "Si", "Ge", "Ge", "Ge", "Ge", "Ge", "Si", "Si", "Si", "Si", "Si", "Ge", "Ge", "Ge", "Ge", "Ge", "Si", "Si", "Si", "Si", "Si", "Ge", "Ge", "Ge", "Ge", "Ge", "Si", "Si", "Si", "Si", "Si", "Ge", "Ge", "Ge", "Ge", "Ge", "Si", "Si", "Si", "Si", "Si", "Ge", "Ge", "Ge", "Ge", "Ge", "Si", "Si", "Si", "Si", "Si", "Sc", "Ge", "Ge", "Ge", "Ge", "Sc", "Sc", "Sc", "Sc", "Sc", "Sc", "Ge", "Si", "Rh", "Rh", "Rh", "Rh", "Rh", "Rh", "Rh", "Rh", "Sc", "Sc", "Sc", "Sc", "Sc", "Sc", "Sc", "Sc", "Rh", "Rh", "Rh", "Rh", "Rh", "Rh", "Rh", "Rh", "Sc", "Sc", "Sc", "Sc", "Sc", "Sc", "Sc", "Sc", "Rh", "Rh", "Rh", "Rh", "Rh", "Rh", "Rh", "Rh", "Sc", "Sc", "Sc", "Sc", "Sc", "Sc", "Sc", "Sc"], "cartesian_positions_angstrom": [[1.632, 4.267, -14.623], [-5.205, 5.344, -14.577], [-4.3, 2.384, -14.516], [-3.267, 9.235, -14.519], [0.605, 7.198, -14.405], [-2.253, 6.264, -14.43], [-1.311, 3.325, -14.398], [-0.332, 0.371, -14.262], [-6.14, 3.441, -13.399], [-4.144, 7.249, -13.388], [-0.362, 5.178, -13.298], [-3.428, 4.352, -12.769], [-2.184, 1.412, -12.621], [2.46, 5.8, -12.631], [1.126, 2.633, -12.47], [-1.946, 8.797, -12.148], [0.231, 7.209, -11.921], [-3.772, 11.689, -11.667], [-1.793, 6.106, -11.436], [-4.313, 7.27, -11.111], [0.305, 4.943, -10.658], [-3.894, 2.447, -10.481], [-0.182, 2.011, -10.291], [-3.961, 9.616, -10.243], [-3.902, 5.064, -10.157], [-5.917, 5.973, -9.112], [-1.874, 5.831, -9.088], [1.871, 5.842, -8.986], [-1.905, 9.834, -9.029], [-2.103, 1.956, -8.936], [-5.915, 3.99, -7.661], [-1.924, 7.821, -7.682], [1.869, 7.817, -7.613], [-5.849, 7.83, -7.585], [-1.914, 3.93, -7.589], [-0.037, 7.833, -6.213], [-3.931, 3.935, -6.257], [-3.874, 7.836, -6.249], [-0.035, -0.001, -6.262], [0.034, 3.914, -6.213], [-3.921, 1.96, -4.852], [-3.921, 5.881, -4.852], [-3.921, 9.802, -4.852], [0.0, 1.96, -4.852], [0.0, 5.881, -4.852], [1.96, 5.881, -3.465], [-1.96, 1.96, -3.465], [-1.96, 5.881, -3.465], [-1.96, 9.802, -3.465], [-5.881, 5.881, -3.465], [1.96, 7.841, -2.079], [-1.96, 3.921, -2.079], [-1.96, 7.841, -2.079], [-5.881, 3.921, -2.079], [1.96, 3.921, -2.079], [-3.921, 7.841, -0.693], [0.0, 0.0, -0.693], [0.0, 3.921, -0.693], [0.0, 7.841, -0.693], [-3.921, 3.921, -0.693], [-3.921, 9.802, 0.693], [0.0, 1.96, 0.693], [0.0, 5.881, 0.693], [-3.921, 1.96, 0.693], [-3.921, 5.881, 0.693], [-1.96, 5.881, 2.079], [-1.96, 9.802, 2.079], [-5.881, 5.881, 2.079], [1.96, 5.881, 2.079], [-1.96, 1.96, 2.079], [-1.96, 7.841, 3.465], [-5.881, 3.921, 3.465], [1.96, 3.921, 3.465], [1.96, 7.841, 3.465], [-1.96, 3.921, 3.465], [0.0, 3.921, 4.852], [0.0, 7.841, 4.852], [-3.921, 3.921, 4.852], [-3.921, 7.841, 4.852], [0.0, 0.0, 4.852], [-0.007, 5.893, 6.259], [-3.929, 1.947, 6.228], [-3.908, 5.879, 6.251], [-3.95, 9.807, 6.201], [0.024, 1.952, 6.229], [-2.006, 9.786, 7.548], [-1.943, 1.933, 7.586], [-5.872, 5.864, 7.636], [-1.956, 5.87, 7.662], [1.976, 5.93, 7.64], [-5.93, 3.856, 8.96], [-1.99, 7.882, 8.98], [-5.81, 7.869, 8.978], [-1.924, 3.84, 8.986], [2.061, 7.912, 9.104], [-3.939, 3.68, 10.286], [0.025, 3.922, 10.401], [-0.055, 7.943, 10.416], [-3.865, 7.896, 10.5], [-7.666, 3.885, 10.641], [2.166, 5.931, 11.152], [-4.251, 5.72, 11.386], [-0.716, 5.919, 11.474], [0.934, 2.068, 11.751], [-0.226, 9.801, 11.982], [-2.648, 10.789, 13.328], [1.971, 8.798, 13.511], [-4.54, 7.178, 13.52], [0.04, 4.61, 13.608], [-3.265, 4.174, 13.538], [-1.222, 7.617, 13.592], [2.567, 5.938, 13.886], [0.708, 1.909, 14.2], [-0.286, 9.801, 14.964], [-3.241, 8.833, 15.197], [-5.214, 4.886, 15.238], [-1.267, 2.913, 15.243], [0.702, 6.846, 15.282], [-2.258, 5.869, 15.274], [3.647, 7.846, 15.378], [1.66, 3.857, 15.499], [1.6, 8.84, 16.928], [2.66, 5.877, 17.028], [-2.185, 10.721, 16.886], [-1.265, 7.857, 16.918], [-0.327, 4.899, 16.998], [0.687, 1.917, 17.091], [-4.175, 6.829, 16.979], [-3.255, 3.876, 16.923], [-1.299, 2.922, 18.646], [3.628, 7.811, 18.647], [-5.178, 4.861, 18.656], [-0.298, 9.783, 18.681], [0.681, 6.856, 18.652], [1.673, 3.907, 18.676], [-3.217, 8.808, 18.645], [-2.255, 5.864, 18.653], [1.658, 8.805, 20.332], [2.649, 5.866, 20.324], [-2.246, 10.761, 20.331], [-1.268, 7.822, 20.319], [-0.299, 4.883, 20.335], [0.686, 1.936, 20.332], [-4.208, 6.837, 20.331], [-3.24, 3.899, 20.34], [-1.292, 2.923, 21.988], [3.629, 7.834, 21.985], [-5.186, 4.871, 22.017], [-0.292, 9.792, 22.04], [0.68, 6.844, 22.003], [1.664, 3.902, 21.992], [-3.221, 8.807, 21.991], [-2.258, 5.849, 22.013], [1.652, 8.845, 23.741], [2.674, 5.88, 23.588], [-2.233, 10.766, 23.759], [-1.286, 7.826, 23.642], [-0.339, 4.846, 23.72], [0.667, 1.954, 23.608], [-4.195, 6.828, 23.701], [-3.228, 3.882, 23.762]]}}, {"contact_face": "(110)", "contact_strains_percent": [5.8, -0.3], "area_angstrom2": 92.2, "formula": "Ge53Rh36Sc36Si53", "electron_barrier_eV": 0.57, "hole_barrier_eV": 0.46, "interface_energy_J_per_m2": 0.66, "k_mesh": [6, 2, 1], "largest_force_eV_per_angstrom": 0.026, "relaxation_settled": true, "thickest_mixed_layer_angstrom": 2.8, "contact_atoms": 72, "contact_atoms_over_3.6_angstrom_from_the_semiconductors": 38, "structure_from_the_learned_potential": {"lattice_angstrom": [[3.921, 3.921, 0.0], [-11.762, 11.762, 0.0], [-3.609, 4.417, 37.428]], "species": ["Sc", "Sc", "Sc", "Sc", "Rh", "Rh", "Rh", "Sc", "Rh", "Rh", "Sc", "Rh", "Si", "Sc", "Rh", "Rh", "Sc", "Rh", "Rh", "Rh", "Sc", "Sc", "Sc", "Rh", "Si", "Si", "Si", "Si", "Ge", "Ge", "Sc", "Ge", "Ge", "Ge", "Ge", "Si", "Si", "Si", "Si", "Si", "Si", "Ge", "Ge", "Ge", "Ge", "Ge", "Ge", "Si", "Si", "Si", "Si", "Si", "Si", "Ge", "Ge", "Ge", "Ge", "Ge", "Ge", "Si", "Si", "Si", "Si", "Si", "Si", "Ge", "Ge", "Ge", "Ge", "Ge", "Ge", "Si", "Si", "Si", "Si", "Si", "Si", "Ge", "Ge", "Ge", "Ge", "Ge", "Ge", "Si", "Si", "Si", "Si", "Si", "Si", "Ge", "Ge", "Ge", "Ge", "Ge", "Ge", "Si", "Si", "Si", "Si", "Si", "Si", "Ge", "Ge", "Ge", "Ge", "Ge", "Ge", "Si", "Si", "Si", "Si", "Si", "Si", "Ge", "Ge", "Ge", "Ge", "Ge", "Ge", "Si", "Si", "Si", "Si", "Si", "Ge", "Ge", "Si", "Ge", "Rh", "Ge", "Rh", "Sc", "Sc", "Sc", "Sc", "Rh", "Rh", "Rh", "Sc", "Sc", "Rh", "Ge", "Rh", "Rh", "Rh", "Rh", "Sc", "Rh", "Rh", "Sc", "Sc", "Sc", "Sc", "Sc", "Sc", "Sc", "Sc", "Sc", "Sc", "Sc", "Rh", "Rh", "Rh", "Rh", "Rh", "Rh", "Sc", "Sc", "Sc", "Sc", "Sc", "Sc", "Rh", "Rh", "Rh", "Rh", "Rh", "Rh"], "cartesian_positions_angstrom": [[-0.331, 7.159, -15.448], [-7.05, 8.45, -15.434], [-1.02, 2.579, -15.339], [-3.698, 7.842, -15.37], [-2.295, 5.238, -15.353], [-5.058, 10.4, -15.37], [-5.694, 5.896, -15.368], [-6.405, 12.927, -15.212], [-11.566, 11.732, -15.141], [0.972, 4.515, -15.194], [-9.53, 13.622, -15.029], [-8.349, 10.979, -15.11], [-6.531, 10.591, -13.456], [-4.0, 5.586, -13.283], [-1.835, 7.481, -13.259], [-2.611, 2.981, -13.165], [-3.476, 10.086, -13.18], [-5.63, 8.309, -13.214], [0.351, 2.349, -13.06], [-8.574, 8.69, -13.068], [-0.71, 4.999, -13.049], [-10.123, 11.004, -12.95], [2.5, 4.224, -12.836], [-7.756, 12.446, -12.445], [-3.699, 7.769, -11.803], [-0.284, 7.449, -11.515], [-9.954, 13.313, -11.5], [-6.884, 8.081, -11.272], [-1.033, 2.955, -11.153], [-8.087, 10.35, -10.835], [-5.75, 11.848, -10.72], [-7.65, 14.248, -10.596], [-3.969, 5.743, -10.298], [-3.758, 9.719, -10.313], [-0.226, 5.45, -10.17], [-6.025, 9.407, -9.432], [-9.622, 13.778, -9.207], [1.888, 5.908, -9.124], [-9.745, 9.997, -9.02], [-5.854, 5.823, -8.85], [-2.106, 5.792, -8.826], [-5.872, 11.709, -7.791], [2.017, 3.932, -7.751], [-9.721, 11.921, -7.648], [-5.916, 7.839, -7.585], [-2.027, 3.817, -7.545], [-1.982, 7.782, -7.524], [-7.907, 7.847, -6.271], [-7.769, 11.776, -6.277], [-0.027, 7.816, -6.172], [-3.958, 7.858, -6.21], [0.031, 0.015, -6.285], [0.034, 3.909, -6.286], [-7.841, 9.802, -4.852], [-7.841, 13.722, -4.852], [-3.921, 5.881, -4.852], [-3.921, 9.802, -4.852], [0.0, 1.96, -4.852], [0.0, 5.881, -4.852], [-5.881, 5.881, -3.465], [-5.881, 9.802, -3.465], [1.96, 5.881, -3.465], [-1.96, 5.881, -3.465], [-9.802, 9.802, -3.465], [1.96, 1.96, -3.465], [-5.881, 7.841, -2.079], [-5.881, 11.762, -2.079], [-1.96, 3.921, -2.079], [-1.96, 7.841, -2.079], [-9.802, 11.762, -2.079], [1.96, 3.921, -2.079], [0.0, 7.841, -0.693], [-3.921, 7.841, -0.693], [0.0, 0.0, -0.693], [0.0, 3.921, -0.693], [-3.921, 11.762, -0.693], [-7.841, 11.762, -0.693], [-3.921, 5.881, 0.693], [-3.921, 9.802, 0.693], [0.0, 1.96, 0.693], [0.0, 5.881, 0.693], [-7.841, 9.802, 0.693], [-7.841, 13.722, 0.693], [1.96, 5.881, 2.079], [-1.96, 5.881, 2.079], [-9.802, 9.802, 2.079], [1.96, 1.96, 2.079], [-5.881, 5.881, 2.079], [-5.881, 9.802, 2.079], [-1.96, 3.921, 3.465], [-1.96, 7.841, 3.465], [-9.802, 11.762, 3.465], [1.96, 3.921, 3.465], [-5.881, 7.841, 3.465], [-5.881, 11.762, 3.465], [0.0, 0.0, 4.852], [0.0, 3.921, 4.852], [-3.921, 11.762, 4.852], [-7.841, 11.762, 4.852], [0.0, 7.841, 4.852], [-3.921, 7.841, 4.852], [-0.025, 1.956, 6.27], [-0.006, 5.895, 6.241], [-7.853, 9.81, 6.221], [-7.82, 13.736, 6.217], [-3.877, 5.861, 6.319], [-3.941, 9.782, 6.203], [-5.896, 9.789, 7.586], [1.994, 2.006, 7.593], [-2.018, 9.693, 7.605], [-9.797, 9.842, 7.623], [1.9, 5.882, 7.688], [-1.857, 5.874, 7.771], [-6.003, 7.774, 8.874], [-5.892, 11.766, 8.941], [-9.753, 11.831, 8.994], [1.89, 3.912, 9.038], [-1.709, 3.853, 9.115], [-2.032, 7.844, 9.196], [-0.005, 0.612, 10.215], [-4.152, 7.447, 10.293], [-3.968, 11.697, 10.341], [-7.778, 11.857, 10.386], [0.063, 2.969, 10.772], [-4.886, 5.072, 11.28], [-7.206, 14.098, 11.354], [-2.192, 4.114, 11.393], [-4.2, 9.524, 11.543], [2.201, 3.493, 11.558], [-7.698, 9.823, 11.755], [-0.439, 3.77, 13.002], [1.101, 1.132, 13.016], [1.722, 5.575, 13.08], [-1.468, 6.419, 13.142], [-4.625, 7.136, 13.224], [-3.467, 4.395, 13.263], [-9.651, 10.296, 13.311], [-2.513, 9.026, 13.303], [-7.291, 12.017, 13.34], [-3.954, 11.603, 13.381], [-5.767, 9.601, 13.428], [-8.462, 14.654, 13.635], [-0.54, 1.396, 15.315], [-9.008, 12.615, 15.395], [0.139, 5.976, 15.351], [-3.003, 6.667, 15.429], [-1.809, 4.021, 15.448], [-6.219, 7.353, 15.519], [-5.623, 11.878, 15.527], [1.318, 3.404, 15.466], [-1.052, 8.639, 15.55], [-7.592, 9.911, 15.552], [-4.25, 9.284, 15.617], [-6.863, 14.5, 15.699], [-3.972, 11.566, 17.744], [-4.609, 6.965, 17.744], [-7.312, 12.215, 17.698], [1.788, 5.695, 17.669], [-10.636, 12.92, 17.677], [-1.409, 6.307, 17.717], [-5.941, 9.612, 17.74], [-2.638, 8.932, 17.759], [-9.187, 10.253, 17.748], [-0.192, 3.735, 17.701], [-8.734, 14.881, 17.67], [-3.365, 4.351, 17.74], [-4.28, 9.262, 19.918], [-1.053, 8.563, 20.004], [-7.578, 9.964, 19.916], [1.435, 3.417, 19.885], [-7.003, 14.523, 19.817], [-1.784, 4.04, 20.006], [-6.223, 7.303, 19.89], [-2.972, 6.636, 19.967], [-5.655, 11.934, 19.875], [-0.555, 1.449, 19.894], [-8.966, 12.582, 19.854], [0.17, 5.986, 19.999]]}, "structure_relaxed_in_r2scan": {"lattice_angstrom": [[3.921, 3.921, 0.0], [-11.762, 11.762, 0.0], [-3.622, 4.428, 37.457]], "species": ["Sc", "Sc", "Sc", "Sc", "Rh", "Rh", "Rh", "Sc", "Rh", "Rh", "Sc", "Rh", "Si", "Sc", "Rh", "Rh", "Sc", "Rh", "Rh", "Rh", "Sc", "Sc", "Sc", "Rh", "Si", "Si", "Si", "Si", "Ge", "Ge", "Sc", "Ge", "Ge", "Ge", "Ge", "Si", "Si", "Si", "Si", "Si", "Si", "Ge", "Ge", "Ge", "Ge", "Ge", "Ge", "Si", "Si", "Si", "Si", "Si", "Si", "Ge", "Ge", "Ge", "Ge", "Ge", "Ge", "Si", "Si", "Si", "Si", "Si", "Si", "Ge", "Ge", "Ge", "Ge", "Ge", "Ge", "Si", "Si", "Si", "Si", "Si", "Si", "Ge", "Ge", "Ge", "Ge", "Ge", "Ge", "Si", "Si", "Si", "Si", "Si", "Si", "Ge", "Ge", "Ge", "Ge", "Ge", "Ge", "Si", "Si", "Si", "Si", "Si", "Si", "Ge", "Ge", "Ge", "Ge", "Ge", "Ge", "Si", "Si", "Si", "Si", "Si", "Si", "Ge", "Ge", "Ge", "Ge", "Ge", "Ge", "Si", "Si", "Si", "Si", "Si", "Ge", "Ge", "Si", "Ge", "Rh", "Ge", "Rh", "Sc", "Sc", "Sc", "Sc", "Rh", "Rh", "Rh", "Sc", "Sc", "Rh", "Ge", "Rh", "Rh", "Rh", "Rh", "Sc", "Rh", "Rh", "Sc", "Sc", "Sc", "Sc", "Sc", "Sc", "Sc", "Sc", "Sc", "Sc", "Sc", "Rh", "Rh", "Rh", "Rh", "Rh", "Rh", "Sc", "Sc", "Sc", "Sc", "Sc", "Sc", "Rh", "Rh", "Rh", "Rh", "Rh", "Rh"], "cartesian_positions_angstrom": [[-0.318, 7.133, -15.446], [-7.033, 8.431, -15.414], [-1.005, 2.551, -15.332], [-3.687, 7.81, -15.357], [-2.284, 5.209, -15.366], [-5.05, 10.387, -15.342], [-5.672, 5.854, -15.384], [-6.397, 12.9, -15.183], [-11.549, 11.703, -15.142], [0.97, 4.503, -15.216], [-9.508, 13.581, -15.002], [-8.324, 10.936, -15.108], [-6.538, 10.544, -13.436], [-3.969, 5.548, -13.283], [-1.819, 7.434, -13.236], [-2.57, 2.963, -13.137], [-3.459, 10.035, -13.19], [-5.646, 8.267, -13.171], [0.392, 2.355, -13.014], [-8.524, 8.677, -13.013], [-0.667, 4.987, -13.037], [-10.107, 10.984, -12.947], [2.531, 4.222, -12.84], [-7.72, 12.384, -12.414], [-3.695, 7.718, -11.788], [-0.283, 7.451, -11.485], [-9.937, 13.273, -11.452], [-6.858, 7.959, -11.227], [-1.006, 2.967, -11.135], [-8.042, 10.301, -10.84], [-5.741, 11.831, -10.657], [-7.661, 14.286, -10.616], [-3.982, 5.73, -10.284], [-3.812, 9.64, -10.312], [-0.214, 5.468, -10.156], [-6.064, 9.353, -9.444], [-9.601, 13.77, -9.186], [1.888, 5.93, -9.094], [-9.736, 10.043, -9.039], [-5.884, 5.817, -8.845], [-2.105, 5.8, -8.818], [-5.865, 11.72, -7.805], [2.013, 3.937, -7.741], [-9.72, 11.923, -7.619], [-5.929, 7.831, -7.572], [-2.033, 3.838, -7.526], [-1.984, 7.782, -7.52], [-7.907, 7.846, -6.256], [-7.76, 11.776, -6.271], [-0.036, 7.817, -6.165], [-3.958, 7.855, -6.209], [0.021, 0.01, -6.272], [0.03, 3.917, -6.276], [-7.841, 9.802, -4.852], [-7.841, 13.722, -4.852], [-3.921, 5.881, -4.852], [-3.921, 9.802, -4.852], [0.0, 1.96, -4.852], [0.0, 5.881, -4.852], [-5.881, 5.881, -3.465], [-5.881, 9.802, -3.465], [1.96, 5.881, -3.465], [-1.96, 5.881, -3.465], [-9.802, 9.802, -3.465], [1.96, 1.96, -3.465], [-5.881, 7.841, -2.079], [-5.881, 11.762, -2.079], [-1.96, 3.921, -2.079], [-1.96, 7.841, -2.079], [-9.802, 11.762, -2.079], [1.96, 3.921, -2.079], [0.0, 7.841, -0.693], [-3.921, 7.841, -0.693], [0.0, 0.0, -0.693], [0.0, 3.921, -0.693], [-3.921, 11.762, -0.693], [-7.841, 11.762, -0.693], [-3.921, 5.881, 0.693], [-3.921, 9.802, 0.693], [0.0, 1.96, 0.693], [0.0, 5.881, 0.693], [-7.841, 9.802, 0.693], [-7.841, 13.722, 0.693], [1.96, 5.881, 2.079], [-1.96, 5.881, 2.079], [-9.802, 9.802, 2.079], [1.96, 1.96, 2.079], [-5.881, 5.881, 2.079], [-5.881, 9.802, 2.079], [-1.96, 3.921, 3.465], [-1.96, 7.841, 3.465], [-9.802, 11.762, 3.465], [1.96, 3.921, 3.465], [-5.881, 7.841, 3.465], [-5.881, 11.762, 3.465], [0.0, 0.0, 4.852], [0.0, 3.921, 4.852], [-3.921, 11.762, 4.852], [-7.841, 11.762, 4.852], [0.0, 7.841, 4.852], [-3.921, 7.841, 4.852], [-0.023, 1.957, 6.27], [-0.013, 5.893, 6.231], [-7.86, 9.811, 6.22], [-7.819, 13.736, 6.205], [-3.886, 5.867, 6.31], [-3.95, 9.784, 6.196], [-5.901, 9.799, 7.577], [2.005, 1.996, 7.579], [-2.027, 9.717, 7.588], [-9.807, 9.839, 7.612], [1.894, 5.887, 7.665], [-1.857, 5.884, 7.754], [-6.011, 7.788, 8.862], [-5.916, 11.77, 8.943], [-9.765, 11.828, 8.987], [1.892, 3.918, 9.008], [-1.72, 3.859, 9.093], [-2.017, 7.871, 9.179], [-0.011, 0.673, 10.16], [-4.146, 7.469, 10.274], [-3.98, 11.702, 10.325], [-7.81, 11.83, 10.386], [0.069, 3.024, 10.695], [-4.908, 5.102, 11.277], [-7.198, 14.097, 11.309], [-2.166, 4.121, 11.39], [-4.208, 9.521, 11.526], [2.219, 3.529, 11.497], [-7.707, 9.798, 11.752], [-0.409, 3.762, 12.967], [1.131, 1.142, 13.004], [1.737, 5.593, 13.037], [-1.452, 6.4, 13.135], [-4.584, 7.125, 13.234], [-3.484, 4.391, 13.235], [-9.682, 10.36, 13.276], [-2.505, 9.013, 13.288], [-7.242, 12.026, 13.316], [-3.908, 11.564, 13.39], [-5.761, 9.58, 13.414], [-8.447, 14.655, 13.581], [-0.524, 1.377, 15.316], [-8.972, 12.626, 15.376], [0.151, 5.971, 15.365], [-3.007, 6.644, 15.45], [-1.8, 4.011, 15.426], [-6.214, 7.33, 15.53], [-5.613, 11.872, 15.527], [1.354, 3.399, 15.456], [-1.058, 8.614, 15.556], [-7.601, 9.915, 15.531], [-4.259, 9.266, 15.63], [-6.865, 14.514, 15.663], [-3.988, 11.562, 17.739], [-4.62, 6.929, 17.759], [-7.315, 12.226, 17.696], [1.802, 5.675, 17.678], [-10.616, 12.914, 17.689], [-1.412, 6.28, 17.73], [-5.96, 9.603, 17.75], [-2.648, 8.906, 17.776], [-9.21, 10.274, 17.742], [-0.182, 3.702, 17.696], [-8.695, 14.869, 17.686], [-3.362, 4.323, 17.751], [-4.298, 9.239, 19.934], [-1.068, 8.532, 20.037], [-7.594, 9.957, 19.928], [1.449, 3.406, 19.914], [-7.002, 14.522, 19.866], [-1.78, 4.01, 20.044], [-6.24, 7.279, 19.907], [-2.986, 6.601, 19.992], [-5.66, 11.92, 19.886], [-0.54, 1.431, 19.93], [-8.958, 12.573, 19.88], [0.175, 5.962, 20.022]]}}], "notes_on_the_results": {"notes": ["in all of its cells the two crystals have mixed, so the interface isn't abrupt: the barrier there is that of the mixed layer found, and not of the contact's own crystal and face, and the interface energy includes the heat of that reaction, as far as this thin cell and short search let it go", "the search could add or remove atoms at the chemical potentials given, as if from a reservoir, and the interface energy includes what that gained; had the two crystals been their only source, with pure elements left over, the same cells would give 0.58 J/m², or less if those elements reacted in turn"]}, "run_times": ["structure search with the learned potential PET-MAD, 4 runs (161 to 180 atoms): 703 to 882 s each on 16 vCPUs (AMD EPYC).", "r²SCAN relaxation in our DFT code, 3 runs (161 to 180 atoms): 182 to 571 s each on 16 vCPUs (AMD EPYC, Intel Xeon).", "r²SCAN single point in our DFT code (180 atoms): 838 s on 16 vCPUs (AMD EPYC).", "r²SCAN single point in our DFT code, 2 runs (161 to 178 atoms): 186 to 223 s each on 60 vCPUs (Intel Xeon)."]}